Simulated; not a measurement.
{"formula": "CdInPSe", "space_group": "R3m", "property": "a calculation that gave no result", "of": {"calculation": "a search for hops in a learned potential", "settings": {"ion": "Se", "by": "interstitial"}}, "method": {"name": "a search for hops in a learned potential, for the crystal as relaxed in r²SCAN+rVV10", "program": "UPET 0.3.1, and the DFT code"}, "caution": "The crystal's structure or ground state is in some doubt; see the notes after the results.", "structure": {"cell": {"a": 4.211, "c": 20.953}, "sites": [["Cd", "3a", 0, 0, 0], ["In", "3a", 0, 0, 0.4903], ["P", "3a", 0, 0, 0.1207], ["Se", "3a", 0, 0, 0.6165]], "relaxed_in": "r²SCAN+rVV10", "starting_structure": "a calculated one, made by putting other elements into a structure from the Materials Project or the Crystallography Open Database and relaxing it with the learned potential PET-OMat"}, "ground_state": {"method": "r²SCAN+rVV10", "program": "dft", "energy_above_hull_meV_per_atom": 18, "magnetic_order": "none"}, "notes_on_the_results": {"notes": ["No barrier is given for interstitial Se, since the learned potential PET-MAD lets the extra Se bond to another, as a neutral atom would and an ion wouldn't, so it may have missed the ion's own hops. So DFT had no sound path to calculate. The search ran in the learned potential PET-MAD, in a supercell of 64 atoms that repeats every 12.0 Å, with the crystal's lattice held. The interstitial and its saddles were then relaxed again in a cell of 256 atoms (20.7 Å), whose energies are given. The potential has no notion of charge. The interstitial can rest in several forms. Form A is at (0.29, 0.15, 0.06), with 1 P at 2.26 Å and 1 Cd at 2.54 Å. Form B, which is 0.17 eV higher, is at (0.37, 0.03, 0.10), with 1 P at 2.26 Å and 1 In at 2.52 Å. Form C, which is 0.16 eV higher, is at (0.09, 0.18, 0.19), with 1 P at 2.26 Å and 1 In at 2.49 Å. Form D, which is 0.54 eV higher, is a pair of Se atoms 2.40 Å apart that share one Se site. Energies are counted from the interstitial's lowest form. The interstitial's lowest hops are one from form A to form A, of 1.84 Å along a, with its saddle at 0.10 eV; one from form C to form B, of 2.24 Å, at 0.40 eV; one from form A to form B, of 0.98 Å, at 0.62 eV; one from form A to form D, in which 2 atoms move together, by 1.57 and 1.31 Å, at 0.71 eV; one from form C to form C, of 1.14 Å in the ab plane, at 0.72 eV. Of 29 candidate hops, 25 were followed to a saddle, and 17 of those proved to be several hops in a row. The search dropped 3 of the 29 beforehand, for lying over about 5 eV halfway or for sliding to another resting place. As the potential relaxes them, without DFT, the hops that it followed to a saddle cross the crystal in all three directions at 0.75 eV. That figure doesn't count as a value. Every barrier, place, length and energy here, but the perfect crystal's, comes from structures that the learned potential relaxed and DFT didn't. In the supercell the potential has 0.73 eV for the saddle that limits its own easiest path, and on the same structures, with no atom moved, a second potential, PET-OMat, has 0.64 eV.", "The remaining notes are on the crystal's structure and ground state.", "At its size, the gap in r²SCAN+rVV10 is typically 20 to 40% too narrow, by our tests, and can be under half the real one."]}, "run_times": {"this_calculation": ["The learned potential PET-MAD, relaxations and nudged elastic bands for an interstitial's hops, then single points of the smaller cell in PET-OMat (65 atoms, at least 25 paths, minima and saddles relaxed again with 257 atoms): 3.2 h on 16 vCPUs (AMD EPYC)."]}}